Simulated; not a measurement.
{"formula": "Zn2CrN3", "space_group": "Cmc2_1", "property": "plasma frequency and Fermi velocity", "method": {"name": "r²SCAN", "program": "The DFT code and BoltzTraP2 26.3.1", "known_error": "In our tests on 28 metals, its plasma frequencies missed the measured ones by 13% in the median and were mostly too high, most of all in the magnets Fe and FeSn, at 1.7 and 2.6 times the measured."}, "notes": ["BoltzTraP2 interpolated the bands from 1744 irreducible k-points. The sums over the Fermi surface are at 300 K, without spin–orbit coupling. The plasma frequency is Drude's, unscreened. All electrons are taken to have one mean free path λ, which isn't calculated. Correlations that make electrons heavier are left out.", "These are the figures of the magnetic order that is given, and can change much with that order.", "The remaining notes are on the crystal's structure and ground state.", "r²SCAN can give a metal moments that are too large, or that the real one lacks, and can choose the wrong order."], "caution": "Some of these results are doubtful; see the notes after them.", "structure": {"cell": {"a": 9.479, "b": 5.532, "c": 5.164}, "sites": [["Zn", "8b", 0.1638, 0.1659, 0], ["Cr", "4a", 0, 0.3333, 0.4866], ["N", "4a", 0, 0.3598, 0.8442], ["N", "8b", 0.1535, 0.183, 0.3928]], "relaxed_in": "r²SCAN", "starting_structure": "a calculated one from the Materials Project"}, "values": {"plasma_frequency_eV": 0.84, "rms_fermi_velocity_1e5_m_per_s": 1.5, "resistivity_times_mean_free_path_1e-16_ohm_m2": 113, "lowest_plasma_frequency_eV": 0.56, "highest_plasma_frequency_eV": 1.04, "resistivity_times_mean_free_path_along_best_axis_1e-16_ohm_m2": 79.5, "resistivity_times_mean_free_path_along_worst_axis_1e-16_ohm_m2": 231, "spin_polarisation_of_current_percent": 100}, "ground_state": {"method": "r²SCAN", "program": "dft", "energy_above_hull_meV_per_atom": 42, "magnetic_order": "ferromagnetic"}, "notes_on_the_results": {"notes": ["The plasma frequency is 1.04 eV along b, 0.85 along a and 0.56 along c, with a root mean square of 0.84.", "The resistivity times λ is 79.5 × 10⁻¹⁶ Ω m² along b, 103 along a and 231 along c, with a harmonic mean of 113.", "The mean plasma frequency is 0.84 eV for the majority spin and 0.00 eV for the minority spin, which add in squares. In these sums the two spins have 0.14 and 0.00 states per eV and atom. With one relaxation time, the current's spin polarisation is 100%, in favour of the majority spin.", "In this method it has few carriers, whose number rests on a slight overlap of the bands, so these figures are only rough.", "The remaining notes are on the crystal's structure and ground state.", "The ground state's bands, in r²SCAN, touch or overlap only slightly, and that functional can close a real gap."]}, "run_times": {"this_property": ["r²SCAN single point with band energies, 8 runs (12 atoms, 672 k-points, spin-polarised): from 27 s (bands at 108 k-points) to 74 s (bands at 872 k-points) on 16 vCPUs (AMD EPYC), summing to 6.2 min.", "BoltzTraP2, band interpolation and Boltzmann transport, 4 runs (12 atoms, 4 bands): from 4 s (108 irreducible k-points) to 19 s (1,744 irreducible k-points) on 4 vCPUs (AMD EPYC), summing to 35 s.", "Together these used 1.7 vCPU-hours."]}}